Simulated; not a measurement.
{"formula": "LiTaO3", "space_group": "Pnma", "property": "core-level binding energy in X-ray photoemission", "of": {"line": "Ta 4f7/2"}, "method": {"name": "HSE06 without the valence electrons' spin–orbit coupling, with a core electron taken out of one atom in a supercell of 80 atoms, and the valence electrons relaxed (ΔSCF)", "program": "dft", "known_error": "In our tests without moments, this calculation in HSE06 put 15 measured lines of elements past Ti too low by 0.4 to 2.8 eV, so only differences between one element's crystals should be set against measurements."}, "notes": ["The hole leaves the supercell charged. The DFT code adds 0.49 eV for its periodic images, with the electrons' permittivity of 3.5 to 5.4 that it gives in r²SCAN.", "Counted from the valence band's top, an energy tells as much of that top as of the atom's charge, and a spectrum that is counted from the Fermi level would lie higher.", "By the DFT code's own estimate, its PAW data for the atom with the hole could move these energies by up to 0.25 eV.", "The energies are the calculation's own, with no measured line to set their scale. In the supercell, the DFT code's search for a lower state of the electrons was off. Satellites, vibrations and surfaces are left out.", "The remaining notes are on the crystal's structure and ground state.", "In a wide-gap oxide of Ti, V, Nb, Ta, Mo or W, the gap in r²SCAN is typically 0 to 15% below the measured edge of absorption, by our tests."], "structure": {"cell": {"a": 5.076, "b": 8.499, "c": 4.702}, "sites": [["Li", "4a", 0, 0, 0], ["Ta", "4c", 0.0564, 0.25, 0.4431], ["O", "4c", 0.3917, 0.25, 0.6924], ["O", "8d", 0.2022, 0.6023, 0.7068]], "relaxed_in": "r²SCAN", "starting_structure": "a calculated one from the Materials Project"}, "values": {"binding_energy_from_the_valence_band_top_eV": 23.1, "counted_from": "the valence band's top"}, "ground_state": {"method": "r²SCAN", "program": "dft", "energy_above_hull_meV_per_atom": 111, "magnetic_order": "none"}, "notes_on_the_results": {"notes": ["The same calculation in plain r²SCAN gives 24.25 eV. Part of that difference is the core's own, and alike in all of the element's crystals.", "The remaining notes are on the crystal's structure and ground state.", "The crystal lies 111 meV per atom above another structure of this formula, a measured one (COD 2101846) in space group R3c."]}, "run_times": {"this_property": ["HSE06 single point (20 atoms, 16 k-points): 24 s on 16 vCPUs (Intel Xeon).", "r²SCAN DFPT permittivity and Born charges with their ground state (20 atoms, 48 k-points, further k-points of its own for the field's response): 10 s on 16 vCPUs (AMD EPYC).", "pydefect, image-charge correction: 1 s on 4 vCPUs (AMD EPYC).", "HSE06 ΔSCF core-level binding energy from a ground state and a spin-polarised core-hole run (80 atoms, 4 k-points): 15 min on 16 vCPUs (Intel Xeon).", "r²SCAN single point (20 atoms, 16 k-points): 7 s on 4 vCPUs (AMD EPYC).", "r²SCAN ΔSCF core-level binding energy from a ground state and a spin-polarised core-hole run (80 atoms, 4 k-points): 45 s on 16 vCPUs (AMD EPYC).", "Together these used 4.2 vCPU-hours."]}}